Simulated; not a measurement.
{"formula": "Sr2ScGaS5", "space_group": "Cmc2_1", "property": "point defect", "of": {"defect": "S vacancy", "site": ["S", "4a", 0, 0.2919, 0.0191]}, "method": {"name": "DD-RSH-CAM supercell at one k-point, with the atoms held where r²SCAN left them after a search in PBEsol, and corrected for its size", "program": "VASP 6.6.1, with our DFT code for the band gap and the permittivities, and pydefect 0.10.1 for the correction", "known_error": "Seven anion vacancies' levels were 0.2 eV from measured ones on average."}, "notes": ["Charges from +2 to 0 were calculated, in a supercell of 54 atoms whose images lie 10.5 Å apart. There, at one mean-value k-point, away from Γ, VASP relaxed seven defect structures with PBEsol, and then, with r²SCAN, the best at each charge that the defect held. A relaxation stops, often at its first step in the second functional, once it is predicted to gain under 4 meV more in the first or 8 meV in the second, and that gain is counted. One that runs out of steps may have up to 50 meV left. The size correction (after Kumagai and Oba) uses a static permittivity of 12.9 to 14.4 by axis. Of three sites it is on the one that is lowest at a charge of +2, by 0.11 and 0.66 eV in PBEsol. Its other charges were started only there, and on another site its levels may differ. Of the five sites that S has, only three were calculated.", "The remaining notes are on the crystal's structure and ground state.", "The gap in r²SCAN is typically 20 to 30% too narrow, by our tests."], "caution": "Some of these results are doubtful; see the notes after them.", "structure": {"cell": {"a": 3.861, "b": 17.436, "c": 12.265}, "sites": [["Sr", "4a", 0, 0.1177, 0], ["Sr", "4a", 0, 0.1299, 0.3634], ["Sc", "4a", 0, 0.2101, 0.6566], ["Ga", "4a", 0, 0.4404, 0.2476], ["S", "4a", 0, 0.0502, 0.6421], ["S", "4a", 0, 0.2919, 0.0191], ["S", "4a", 0, 0.3131, 0.3046], ["S", "4a", 0, 0.3509, 0.678], ["S", "4a", 0, 0.4989, 0.9062]], "relaxed_in": "r²SCAN", "starting_structure": "a calculated one from the Alexandria database"}, "values": {"host_band_gap_eV": 3.56, "stable_charges": [2, 1, 0], "further_charges_may_be_stable": true, "transition_levels": [{"charges": "+2/+1", "above_valence_band_eV": 2.46, "below_conduction_band_eV": 1.11}, {"charges": "+1/0", "above_valence_band_eV": 3.19, "below_conduction_band_eV": 0.38}]}, "ground_state": {"method": "r²SCAN", "program": "our DFT code", "energy_above_hull_meV_per_atom": 13, "magnetic_order": "none"}, "notes_on_the_results": {"notes": ["VASP then ran DD-RSH-CAM on three of the defect's structures and on the perfect cell, with the atoms held. Those are the states that were stable in r²SCAN or might become so, and the hybrid hasn't tested any other charge. The valence-band top is the perfect cell's highest level, moved by r²SCAN's step from its k-point to the true top, and the gap of 3.6 eV is DD-RSH-CAM's by our DFT code. DD-RSH-CAM's share of exact exchange falls from 100% at short range to 19% at long range, which is the inverse of the crystal's electronic permittivity, and is half way between at 0.4 Å.", "As the Fermi level rises through the gap, the defect's charge seems to go from +2 to +1, then 0. (+2/+1) lies 2.46 eV above the valence-band top and 1.11 eV below the conduction-band bottom. (+1/0) lies 3.19 eV above the valence-band top and 0.38 eV below the conduction-band bottom. No negative state was found to be stable in the gap.", "Counting from the valence-band top, the study from r²SCAN's energies, in HSE06's gap of 2.9 eV, has (+2/+1) at 2.06 eV; (+1/0) at 2.76 eV. That puts (+2/+1) 0.87 eV and (+1/0) 0.18 eV below HSE06's conduction-band bottom.", "At a charge of +2, its 2 nearest Sc (at first 2.56 Å away) move about 0.35 Å outwards, and its 3 nearest Sr (at first 3.04 Å away) move about 0.15 Å outwards. At a charge of +1, with one unpaired electron and 65% of the atoms' spin on two Sc, its 2 nearest Sc (at first 2.56 Å away) move about 0.2 Å outwards, and its 3 nearest Sr (at first 3.04 Å away) move about 0.05 Å outwards. At a charge of 0, its 2 nearest Sc (at first 2.56 Å away) move about 0.1 Å outwards, and its 3 nearest Sr (at first 3.04 Å away) move by under 0.05 Å on average.", "No run was made at a negative charge, since the search stops where PBEsol shows no level of the defect's own for more electrons, so such a state isn't ruled out.", "The study in r²SCAN has these doubts, which the hybrid hasn't tested. A separate search, for the crystal's doping limits, found this defect lower, with a formation energy at the valence-band top of 3.96 eV at a charge of −1 and 6.81 eV at −2, though perhaps on another site. So a stable charge or a level may be missing or wrong here."]}, "run_times": {"this_property": ["Our DFT code, r²SCAN DFPT permittivity and Born charges with their ground state (18 atoms, 40 k-points, further k-points of its own for the field's response): 45 s on 16 vCPUs (AMD EPYC).", "Our DFT code, RPA@r²SCAN dielectric matrix at one q-point with its ground state (18 atoms, 3 k-points, 1,722 empty bands, 150 eV screening cutoff): 2.5 min on 16 vCPUs (Intel Xeon).", "Our DFT code, DD-RSH-CAM single point (18 atoms, 24 k-points): 78 s on 16 vCPUs (AMD EPYC).", "Our DFT code, r²SCAN single point (18 atoms, 24 k-points): 8 s on 4 vCPUs (AMD EPYC).", "Our DFT code, HSE06 single point (18 atoms, 24 k-points): 2.7 min on 16 vCPUs (Intel Xeon).", "Our DFT code, r²SCAN single point with band energies (18 atoms, 81 k-points, bands at 4 k-points): 87 s on 4 vCPUs (Intel Xeon).", "Our DFT code, r²SCAN DFPT Γ-point phonons, permittivity and Born charges with their ground state (18 atoms, 40 k-points, further k-points of its own for the field's response): 88 s on 16 vCPUs (AMD EPYC).", "pydefect, finite-size charge corrections, 9 runs: 2 to 3 s each on 4 vCPUs, summing to 20 s.", "Its runs, timed or not, include those on the perfect crystal, and the semilocal search for the defect's structures."]}}